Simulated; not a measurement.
{"formula": "Na2Cd(SO4)2·2H2O", "space_group": "P2_1/c", "property": "relaxed structure and formation energy", "method": {"name": "r²SCAN", "program": "dft", "known_error": "On oxides and halides in our tests, it missed measured formation enthalpies by 0.07 eV per atom and volumes by 1% on average. Its competing phases and elements may have used any of our builds. Put on one zero, their energies agreed within 0.13 meV per atom in nine of ten, but about one magnetic run in fifty ended in another state."}, "notes": ["The hull is built from a list of measured and predicted phases of these elements, in the same method. Most of those were relaxed by a learned potential and then loosely by DFT, which in a few left the potential's cell as it was.", "The formation energy leaves out zero-point energy, which matters with so much hydrogen.", "A label such as H1 counts that element's sites, in the structure's order.", "The formation energy is relative to bcc Na, hcp Cd, H₂ molecules, orthorhombic S₈ and O₂ molecules.", "Our list of phases has no other structure of this formula, so none was compared.", "The gap in r²SCAN is typically 20 to 30% too narrow, by our tests."], "structure": {"cell": {"a": 5.863, "b": 12.977, "c": 5.577, "beta": 106.54}, "sites": [["Na", "4e", 0.4155, 0.1163, 0.7312], ["Cd", "2a", 0, 0, 0], ["H", "4e", 0.0951, 0.2118, 0.9887], ["H", "4e", 0.3238, 0.163, 0.1727], ["S", "4e", 0.2392, 0.6178, 0.0826], ["O", "4e", 0.0036, 0.6659, 0.0244], ["O", "4e", 0.1973, 0.1502, 0.0159], ["O", "4e", 0.2477, 0.5408, 0.8855], ["O", "4e", 0.2922, 0.5615, 0.3265], ["O", "4e", 0.4296, 0.6942, 0.0948]], "relaxed_in": "r²SCAN", "before_relaxation": {"source": "a measured one from the Crystallography Open Database", "space_group": "P2_1/c", "cell": {"a": 5.908, "b": 13.033, "c": 5.567, "beta": 106.03}, "sites": [["Na", "4e", 0.4192, 0.1181, 0.7372], ["Cd", "2a", 0, 0, 0], ["H", "4e", 0.117, 0.202, 0.997], ["H", "4e", 0.289, 0.162, 0.152], ["S", "4e", 0.2373, 0.6177, 0.0806], ["O", "4e", 0.0058, 0.6663, 0.0246], ["O", "4e", 0.1954, 0.1493, 0.0183], ["O", "4e", 0.2449, 0.5422, 0.882], ["O", "4e", 0.2872, 0.5609, 0.3223], ["O", "4e", 0.4269, 0.6929, 0.095]]}}, "values": {"formation_energy_eV_per_atom": -1.552, "energy_above_hull_meV_per_atom": 0, "cohesive_energy_eV_per_atom": 4.02, "band_gap_eV": 4.93, "gap_is_direct": false, "least_direct_gap_eV": 5.07, "density_g_per_cm3": 3.16, "volume_Å3_per_atom": 10.7, "magnetic_order": "none", "dimensions_of_bonding": 3, "is_polar": false, "nearest_neighbours_Å": {"H–O": 0.98, "S–O": 1.47, "Cd–O": 2.26, "Na–O": 2.35}, "neighbours": {"Na": "8 O at 2.35 to 2.79 Å", "Cd": "6 O (2 at 2.26, 2 at 2.29 and 2 at 2.33 Å) [CdO₆ octahedron, angles 83 to 97°]", "H1 and H2": "1 O at 0.98 to 0.99 Å, facing 1 O at 1.68 to 1.69 Å (O–H···O 163 to 169°)", "S": "4 O (1 at 1.47, 1 at 1.48 and 2 at 1.50 Å)", "O1": "1 S at 1.47 Å and 1 Na at 2.55 Å", "O2": "2 H at 0.98 and 0.99 Å (106° apart), 1 Cd at 2.26 Å and 1 Na at 2.35 Å", "O3": "1 S at 1.50 Å, 1 Cd at 2.29 Å and 2 Na at 2.45 and 2.79 Å", "O4": "1 S at 1.50 Å, 1 Cd at 2.33 Å and 2 Na at 2.52 and 2.67 Å", "O5": "1 S at 1.48 Å and 2 Na at 2.47 and 2.70 Å"}, "shortest_distances_of_other_pairs_Å": {"Na–S": 3.03, "Na–Cd": 3.54}, "lowest_mixture_of_other_formulas": [{"formula": "Na2Cd(SO4)2·4H2O", "space_group": "P2_1/c", "share_of_atoms": 0.439, "formation_energy_eV_per_atom": -1.429}, {"formula": "CdSO4·H2O", "space_group": "P2_1/c", "share_of_atoms": 0.316, "formation_energy_eV_per_atom": -1.388, "structure_is_from": "the Materials Project"}, {"formula": "Na2SO4", "space_group": "Fddd", "share_of_atoms": 0.246, "formation_energy_eV_per_atom": -1.969, "structure_is_from": "the Materials Project"}], "energy_above_that_mixture_meV_per_atom": -3}, "measured": ["Measured at an unlisted temperature: a = 5.908 Å, b = 13.033 Å, c = 5.567 Å and β = 106.03° (Zeitschrift für Kristallographie 218, 201, 2003; COD 8103795). The relaxed volume is 1.3% smaller. In the measured cell, the relaxed fractional coordinates put every atom but H within 0.05 Å of its measured place, and every H within 0.21 Å. A measured place of H is often rough, above all where it was found with X-rays, which hardly see H and put it too near the atom that it is bonded to.", "Measured: volume 10.84 Å³/atom (diffraction)."], "notes_on_the_results": {"notes": ["DFT reaches this structure both by itself and after a learned potential has taken the relaxation's first steps. No distortion of lower symmetry was looked for, except any that an order of spins or orbitals brings, so the crystal may be unstable against one.", "Through its 8 O, Na shares edges with 2 Na, 2 Cd and 2 S, and corners with 2 Na, 1 Cd and 3 S. Through its 6 O, Cd shares edges with 4 Na, and corners with 2 Na and 4 S. Through its 4 O, S shares edges with 2 Na, and corners with 3 Na and 2 Cd.", "The relaxed crystal is itself among the listed phases, one from the Materials Project, and the Materials Project or the COD lists a sample in its space group.", "No moments survive from a start with parallel spins.", "The band gap is indirect, from the zone-boundary point k = (0.5, 0, 0) to Γ. The least direct gap lies at Γ. Here k is in the reciprocal axes of the conventional cell."]}, "run_times": {"relaxation_and_ground_state": ["The learned potential PET-MAD, first guess at the structure, which DFT may not use (38 atoms): 15 s on 4 vCPUs (Intel Xeon).", "r²SCAN single point, 3 runs (38 atoms): from 11 s (24 k-points, spin-polarised) to 15 s (96 k-points) on 16 vCPUs (AMD EPYC), summing to 39 s.", "r²SCAN relaxation, 2 runs (38 atoms): 14 s (18 k-points, 8 steps) and 15 s (24 k-points, 5 steps) on 16 vCPUs (AMD EPYC).", "r²SCAN single point with band energies, 2 runs (38 atoms, 24 k-points): 9 s (bands at 27 k-points) and 19 s (bands at 87 k-points) on 16 vCPUs (AMD EPYC).", "Together these used 27 vCPU-minutes."]}}